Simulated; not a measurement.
{"formula": "Sc12Co5In", "space_group": "Immm", "property": "plasma frequency and Fermi velocity", "method": {"name": "r²SCAN", "program": "The DFT code and BoltzTraP2 26.3.1", "known_error": "In our tests on 28 metals, its plasma frequencies missed the measured ones by 13% in the median and were mostly too high, most of all in the magnets Fe and FeSn, at 1.7 and 2.6 times the measured."}, "notes": ["BoltzTraP2 interpolated the bands from 729 irreducible k-points. The sums over the Fermi surface are at 300 K, without spin–orbit coupling. The plasma frequency is Drude's, unscreened. All electrons are taken to have one mean free path λ, which isn't calculated. Correlations that make electrons heavier are left out.", "These are the figures of the magnetic order that is given, and can change much with that order.", "The remaining notes are on the crystal's structure and ground state.", "r²SCAN puts the magnetic metals Cr, Fe and Co too low in energy beside many of their compounds, so one that has been made can seem unstable, most of all where that element is among its competing phases.", "r²SCAN can give a metal moments that are too large, or that the real one lacks, and can choose the wrong order."], "caution": "The crystal's structure or ground state is in some doubt; see the notes after the results.", "structure": {"cell": {"a": 8.735, "b": 8.701, "c": 9.234}, "sites": [["Sc", "8l", 0, 0.3012, 0.3125], ["Sc", "8m", 0.1981, 0, 0.2209], ["Sc", "8n", 0.1854, 0.2809, 0], ["Co", "2a", 0, 0, 0], ["Co", "4e", 0.3718, 0, 0], ["Co", "4j", 0.5, 0, 0.3833], ["In", "2c", 0.5, 0.5, 0]], "relaxed_in": "r²SCAN", "starting_structure": "a calculated one from the Alexandria database"}, "values": {"plasma_frequency_eV": 1.3, "rms_fermi_velocity_1e5_m_per_s": 1.71, "resistivity_times_mean_free_path_1e-16_ohm_m2": 56.7, "lowest_plasma_frequency_eV": 1.16, "highest_plasma_frequency_eV": 1.55, "resistivity_times_mean_free_path_along_best_axis_1e-16_ohm_m2": 44.5, "resistivity_times_mean_free_path_along_worst_axis_1e-16_ohm_m2": 71.9, "spin_polarisation_of_current_percent": 21}, "ground_state": {"method": "r²SCAN", "program": "dft", "energy_above_hull_meV_per_atom": 6, "magnetic_order": "ferrimagnetic", "kind_of_order_is_decided_in_this_method": false}, "notes_on_the_results": {"notes": ["The plasma frequency is 1.55 eV along c, 1.16 along a and 1.16 along b, with a root mean square of 1.30.", "The resistivity times λ is 44.5 × 10⁻¹⁶ Ω m² along c, 60.6 along b and 71.9 along a, with a harmonic mean of 56.7.", "The mean plasma frequency is 0.82 eV for the spin of the positive moments and 1.02 eV for the spin of the negative moments, which add in squares. In these sums the two spins have 0.13 and 0.30 states per eV and atom, with root-mean-square velocities of 1.93 and 1.61 × 10⁵ m/s. With one relaxation time, the current's spin polarisation is 21%, in favour of the spin of the negative moments.", "The remaining notes are on the crystal's structure and ground state.", "The magnetic order is undecided, since the lowest states are too close to rank with confidence."]}, "run_times": {"this_property": ["r²SCAN single point with band energies, 8 runs (18 atoms, 256 k-points, spin-polarised): from 1.7 min (bands at 46 k-points) to 3.7 min (bands at 364 k-points) on 16 vCPUs (Intel Xeon), summing to 24 min.", "BoltzTraP2, band interpolation and Boltzmann transport, 4 runs (18 atoms, 20 bands): from 6 s (46 irreducible k-points) to 9 s (729 irreducible k-points) on 4 vCPUs (AMD EPYC), summing to 29 s.", "Together these used 6.4 vCPU-hours."]}}